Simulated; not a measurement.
{"formula": "Na3Ca2AmO6", "space_group": "C2/m", "property": "band gap", "method": {"name": "HSE06, without phonons or spin–orbit coupling", "program": "our DFT code", "known_error": "We have no test on such magnets, and in our tests on four magnetic dioxides of actinides HSE06 missed the measured gap by 0.3 eV on average."}, "notes": ["With americium this gap may depend on the code: in our one test, of its diiodide, VASP's was 0.4 eV narrower than our DFT code's.", "Spin–orbit coupling, which is left out, splits a partly filled f shell, and may change this gap markedly.", "Coordinates of k are in the reciprocal axes of the conventional cell.", "The remaining notes are on the crystal's structure and ground state.", "Nearly all the compounds of Am from which the hull is built are copies of like elements' compounds, so a missing competing phase is likelier than usual.", "A partly filled 5f shell has several states in r²SCAN, and a calculation can end in one that is up to 0.1 eV per atom above the lowest, with another gap and another ranking of the magnetic orders. In our tests against measurement, r²SCAN bound trivalent americium too weakly, by about 0.8 eV for each Am atom, and tetravalent by 0.4. So it can make americium divalent where it really isn't.", "r²SCAN puts the filled 5f levels of americium too high and the empty ones too low, so the real gap may be much wider than r²SCAN's, as it was by 1.5 to 2 eV in our tests of three dioxides.", "r²SCAN can choose the wrong magnetic order, or give one to a crystal that really has none."], "caution": "The crystal's structure or ground state is in some doubt; see the notes after the results.", "values": {"band_gap_eV": 2.97, "gap_type": "direct", "valence_top_at": "zone-boundary point k = (0, 1, 0)", "conduction_bottom_at": "zone-boundary point k = (0, 1, 0)", "least_direct_gap_eV": 2.97, "band_gap_with_spin_orbit_eV": null}, "structure": {"cell": {"a": 5.871, "b": 10.167, "c": 5.814, "beta": 109.89}, "sites": [["Na", "2a", 0, 0, 0], ["Na", "4g", 0, 0.3336, 0], ["Ca", "4h", 0, 0.1669, 0.5], ["Am", "2d", 0, 0.5, 0.5], ["O", "4i", 0.2658, 0, 0.7123], ["O", "8j", 0.2264, 0.3464, 0.7186]], "relaxed_in": "r²SCAN", "starting_structure": "a guess, made by putting other elements into another crystal's structure, with its cell estimated from like compounds, by learned potentials and a fit to DFT's volumes"}, "ground_state": {"method": "r²SCAN", "program": "our DFT code", "energy_above_hull_meV_per_atom": 0, "band_gap_eV": 1.39, "band_gap_with_spin_orbit_eV": 1.17, "magnetic_order": "ferromagnetic", "kind_of_order_is_decided_in_this_method": false}, "notes_on_the_results": {"notes": ["Both edges belong to the majority spin.", "HSE06 with spin–orbit coupling isn't set up here for magnets. The change that the coupling makes in r²SCAN would leave a gap of 2.75 eV, but what it does to this partly filled shell there needn't hold in HSE06.", "The remaining notes are on the crystal's structure and ground state.", "The ground state's moments on americium are the spins alone, without the orbital moments that spin–orbit coupling brings. The real moments on americium, and their order, may be quite different, or they may vanish.", "The magnetic order is undecided, since the lowest states are too close to rank with confidence.", "The gap depends on the order: in r²SCAN and on the same k-points, another state, with opposed spins and no net moment, has a gap that is 0.11 eV wider."]}, "run_times": {"this_property": ["Our DFT code, HSE06 single point with band energies, 2 runs (12 atoms, 36 k-points, bands at 6 k-points, spin-polarised): 2.3 to 4.1 min each on 16 vCPUs (Intel Xeon).", "Our DFT code, PBEsol+U single point, 2 runs (12 atoms, 3×3×3 k-mesh, spin-polarised): 10 to 12 s each on 4 vCPUs (Intel Xeon).", "Our DFT code, PBEsol+U search for the lowest filling of the orbitals (12 atoms, 3×3×3 k-mesh, spin-polarised, light settings): 75 s on 4 vCPUs (Intel Xeon).", "Together these used 1.8 vCPU-hours."]}}